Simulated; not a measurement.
{"material": "amorphous SiO₂/largely crystalline HfO₂ with an oxide layer of Ti, at 3.6×10¹⁴ cations/cm²", "family": "thinner and thicker dipole layers between amorphous silica and largely crystalline hafnia", "design": {"dopant": "Ti", "codopant": null, "share": 50, "cations": 4}, "added_cations_1e14_per_cm2": {"Ti": 3.63}, "method": "Learned potentials made this structure. NEP89 quenched the two films, and PET-MAD relaxed them, and then, with every mass set to 25 u, melted the middle of the stack at 5000 K, held it at 3200 K for 4.5 ps, cooled it to 1400 K in 9 ps and then to 100 K, and relaxed it. r²SCAN at 500 eV (PAW, Γ point, dipole correction) then relaxed it for up to 12 steps, towards 0.12 eV/Å. Atoms tagged 0 stayed where the potentials put them, and those tagged 2 moved as one body. The undoped stacks' and crystalline oxides' values were calculated beforehand in the DFT code, with the same PAW files. A threshold shift is the vacuum step of a blank, which is the same stack with a layer of HfO₂, less this stack's. The blank's layer has as many cations as this one. What HSE06 adds to the blank is taken from a blank with eight. No cell was tested for whether bonds still join the silica to the hafnia.", "check_against_measurements": "At this dose the method failed its check. With La, Al and Y, mean shifts from the blank were 0.165 V off, where predicting no shift gives 0.166, though the three came out in the measured order. From the stack with no layer, which wasn't the check's zero, they were 0.05 V off. The measured values were interpolated or scaled from other doses, and the other elements and quantities are unchecked at this one. Measured with Ti alone, in other stacks: about +0.25 V for 1 nm of its oxide (Maeng et al., Applied Physics Letters 96, 082905, 2010).", "limits": "There is no silicon channel, gate metal or fixed charge, and the layer was put at the interface by hand. The potentials have no explicit long-range electrostatics. PET-MAD's energies favour large dipoles more than r²SCAN's do, so it probably exaggerates differences between layers. The slab's free faces can set its gap. The melt's height is fixed by an assumed volume for each oxide, which the added thickness mostly repeats.", "note": "This is one small glass. Its step scatters from glass to glass by 0.6 to 1.2 V, depending on the layer, so only the mean of many is a prediction. A state's shares are as the DFT code divides it among the atoms, and another division would give other shares.", "zero_of_the_shifts": "The blank only adds HfO₂ to HfO₂, which should shift nothing, yet its vacuum step lies 0.21 ± 0.05 V from that of the stack with no layer, for an unknown cause. So the zero of these shifts is unsure by about that much, and those from the blank were mostly more negative than the measured ones. This layer's mean shift is negative from the blank and positive from the stack with no layer, so the calculation doesn't show which way it moves a threshold.", "threshold_shift_of_all_cells_V": {"mean": -0.083, "standard_error": 0.065, "cells": 126, "mean_from_the_stack_with_no_layer": 0.122}, "r2SCAN": {"vacuum_step_hafnia_less_silica_eV": -1.618, "slab_gap_eV": 3.06, "highest_filled_state_shares": {"O": 0.95, "Si": 0.0, "Hf": 0.05, "Ti": 0.0}, "lowest_empty_state_shares": {"O": 0.21, "Si": 0.01, "Hf": 0.04, "Ti": 0.74}, "threshold_shift_V": -0.753, "largest_force_left_eV_per_angstrom": 0.116, "dopants": {"Ti": {"effective_coordination_number": 4.84, "oxygen_bond_angstrom": 1.919, "share_of_its_oxygens_on_Si": 0.45, "share_of_its_oxygens_on_Hf": 0.75}}, "Si_O_Si_bridges": 39, "oxygens_on_one_Si": 19, "O_O_bonds": 0}, "structure_from_the_learned_potentials": {"cell_angstrom": [10.5, 10.5, 28.0], "elements": "O O Si O Si Si Si O O O O Si O O O O O O O Si O Si O Si O Si Si O O Si O Si O O O O O Si O O Si O Si Si O O Si O O O O Si Si O O O Si O Si O O O O O O O O Si O Si Si O O O O O Hf O O Hf Hf Hf O O Hf O O O O O Hf O O Hf Hf Hf Hf O O O O O Hf O Hf O O O Hf O O O O O O O Hf Hf Hf Hf Hf O Hf Hf O O O O O O Hf O O Hf O O O Hf O O Hf O O O O O Ti O O O Ti O Ti O Ti O", "tags": "101011100100100101101010100100100100001110111010000001001110011101100010112121111111211222211212121111211221211222221111112121111111211112211111111111111111", "positions_angstrom": [[3.472, 1.174, 10.003], [4.858, 1.587, 7.674], [4.989, 6.894, 9.527], [4.294, 5.002, 6.752], [10.313, 4.5, 12.021], [2.51, 2.104, 13.881], [2.98, 8.726, 13.148], [9.667, 4.363, 6.156], [8.791, 8.791, 8.3], [9.715, 10.126, 14.576], [9.619, 6.216, 7.82], [8.195, 3.984, 6.777], [4.245, 5.886, 10.56], [8.882, 0.385, 5.205], [7.023, 5.058, 6.421], [9.623, 3.698, 10.78], [2.601, 3.229, 5.941], [1.626, 9.387, 13.758], [7.537, 2.175, 10.452], [2.325, 1.642, 6.041], [10.045, 8.471, 12.684], [7.65, 1.052, 6.051], [3.52, 9.639, 11.881], [9.894, 7.629, 8.556], [6.77, 9.398, 13.088], [5.708, 5.776, 7.009], [1.197, 8.036, 6.28], [9.385, 5.877, 12.171], [0.794, 8.129, 7.878], [0.125, 5.529, 6.726], [5.726, 8.146, 10.198], [8.999, 10.402, 8.306], [2.305, 1.253, 7.644], [5.363, 1.177, 16.863], [0.942, 1.291, 5.299], [7.701, 0.554, 7.603], [5.988, 5.991, 8.597], [3.509, 1.893, 8.551], [7.033, 10.11, 10.802], [7.821, 7.559, 11.52], [4.222, 4.394, 14.594], [0.524, 9.231, 5.428], [3.746, 1.039, 16.648], [2.882, 0.57, 11.387], [1.274, 0.339, 11.429], [8.339, 3.732, 8.374], [9.468, 7.426, 11.636], [3.242, 3.494, 8.561], [4.696, 9.592, 7.117], [5.389, 7.23, 6.347], [7.774, 2.646, 5.998], [4.857, 0.524, 6.416], [4.173, 8.086, 7.025], [7.218, 4.706, 10.868], [3.883, 7.493, 8.519], [3.593, 0.827, 5.432], [8.15, 3.634, 10.046], [2.66, 7.202, 12.677], [6.553, 8.695, 11.529], [1.544, 5.079, 7.386], [6.196, 0.616, 5.518], [8.897, 0.728, 12.38], [10.258, 3.918, 13.527], [10.102, 7.453, 10.156], [0.556, 6.672, 5.66], [9.298, 0.398, 9.8], [3.808, 5.715, 15.422], [10.387, 0.167, 5.785], [2.803, 8.039, 6.164], [2.924, 4.26, 7.156], [8.165, 0.753, 10.903], [10.269, 0.291, 7.396], [3.315, 4.731, 18.171], [8.49, 0.934, 20.01], [6.106, 4.513, 20.971], [0.985, 1.602, 13.774], [1.831, 6.26, 21.948], [2.665, 6.29, 20.136], [8.182, 1.194, 16.205], [3.122, 5.46, 12.066], [6.796, 5.826, 12.484], [10.369, 4.701, 15.368], [3.298, 1.668, 12.537], [8.557, 8.187, 20.01], [9.516, 1.011, 21.726], [5.039, 2.756, 19.547], [6.51, 9.758, 15.363], [6.105, 1.013, 20.978], [8.302, 2.761, 22.072], [3.161, 8.011, 21.909], [6.994, 6.266, 20.353], [5.753, 7.656, 16.469], [7.055, 2.214, 14.288], [1.832, 9.757, 21.951], [4.035, 7.965, 20.091], [6.995, 2.762, 20.353], [8.96, 1.054, 18.006], [8.3, 6.255, 22.068], [5.099, 6.27, 19.38], [1.345, 4.798, 11.589], [9.979, 6.108, 17.295], [1.088, 8.405, 16.225], [9.518, 4.512, 21.713], [10.298, 9.939, 17.975], [6.809, 2.854, 16.232], [3.157, 1.009, 21.899], [0.08, 2.753, 21.01], [8.46, 4.29, 15.873], [6.995, 9.763, 20.356], [8.367, 4.55, 20.071], [0.884, 4.41, 19.239], [8.3, 9.757, 22.079], [0.079, 6.259, 21.012], [0.079, 9.757, 21.021], [6.104, 8.013, 20.98], [0.792, 4.506, 22.786], [4.109, 4.483, 20.123], [4.055, 1.077, 20.066], [7.758, 6.142, 16.433], [7.828, 0.445, 14.277], [4.561, 6.074, 17.231], [3.084, 1.463, 15.254], [9.517, 8.011, 21.722], [1.396, 5.944, 18.219], [3.159, 4.513, 21.898], [3.21, 7.587, 18.041], [2.932, 1.563, 17.956], [0.733, 7.771, 18.852], [10.48, 6.485, 14.628], [4.151, 8.647, 14.283], [1.788, 9.24, 17.886], [2.639, 9.73, 19.942], [0.791, 1.011, 22.795], [5.772, 9.596, 17.201], [6.201, 4.931, 16.967], [4.976, 3.31, 15.431], [8.795, 8.043, 16.081], [1.83, 2.758, 21.946], [0.79, 8.006, 22.793], [5.08, 9.738, 19.29], [9.336, 8.056, 18.099], [0.135, 2.123, 17.905], [7.449, 2.519, 18.282], [2.627, 2.719, 20.081], [7.504, 9.764, 18.248], [4.92, 4.905, 13.156], [5.903, 8.205, 14.374], [7.611, 6.775, 18.33], [1.344, 4.267, 16.676], [5.644, 7.459, 12.508], [1.568, 3.082, 18.215], [2.804, 3.761, 13.932], [10.353, 8.3, 14.91], [3.609, 9.911, 16.892], [0.276, 0.065, 12.979], [7.067, 6.481, 14.412]]}, "structure_after_r2SCAN": {"cell_angstrom": [10.5, 10.5, 28.0], "elements": "O O Si O Si Si Si O O O O Si O O O O O O O Si O Si O Si O Si Si O O Si O Si O O O O O Si O O Si O Si Si O O Si O O O O Si Si O O O Si O Si O O O O O O O O Si O Si Si O O O O O Hf O O Hf Hf Hf O O Hf O O O O O Hf O O Hf Hf Hf Hf O O O O O Hf O Hf O O O Hf O O O O O O O Hf Hf Hf Hf Hf O Hf Hf O O O O O O Hf O O Hf O O O Hf O O Hf O O O O O Ti O O O Ti O Ti O Ti O", "tags": "101011100100100101101010100100100100001110111010000001001110011101100010112121111111211222211212121111211221211222221111112121111111211112211111111111111111", "positions_angstrom": [[3.563, 1.166, 9.979], [4.858, 1.587, 7.674], [5.014, 6.923, 9.509], [4.294, 5.002, 6.752], [10.357, 4.583, 11.97], [2.6, 2.164, 13.787], [3.058, 8.769, 13.114], [9.667, 4.363, 6.156], [8.791, 8.791, 8.3], [9.809, 10.213, 14.48], [9.619, 6.216, 7.82], [8.195, 3.984, 6.777], [4.289, 5.934, 10.562], [8.882, 0.385, 5.205], [7.023, 5.058, 6.421], [9.658, 3.766, 10.75], [2.601, 3.229, 5.941], [1.694, 9.458, 13.678], [7.562, 2.242, 10.459], [2.325, 1.642, 6.041], [10.095, 8.535, 12.621], [7.65, 1.052, 6.051], [3.604, 9.637, 11.822], [9.894, 7.629, 8.556], [6.833, 9.488, 12.99], [5.708, 5.776, 7.009], [1.197, 8.036, 6.28], [9.385, 5.933, 12.153], [0.794, 8.129, 7.878], [0.125, 5.529, 6.726], [5.762, 8.193, 10.132], [8.999, 10.402, 8.306], [2.305, 1.253, 7.644], [5.51, 1.276, 16.732], [0.942, 1.291, 5.299], [7.701, 0.554, 7.603], [5.988, 5.991, 8.597], [3.509, 1.893, 8.551], [7.066, 10.175, 10.714], [7.867, 7.639, 11.443], [4.321, 4.46, 14.499], [0.524, 9.231, 5.428], [3.892, 1.146, 16.533], [2.969, 0.568, 11.347], [1.362, 0.362, 11.354], [8.339, 3.732, 8.374], [9.499, 7.478, 11.602], [3.242, 3.494, 8.561], [4.696, 9.592, 7.117], [5.389, 7.23, 6.347], [7.774, 2.646, 5.998], [4.857, 0.524, 6.416], [4.173, 8.086, 7.025], [7.253, 4.783, 10.809], [3.883, 7.493, 8.519], [3.593, 0.827, 5.432], [8.178, 3.688, 10.029], [2.72, 7.239, 12.694], [6.593, 8.763, 11.448], [1.544, 5.079, 7.386], [6.196, 0.616, 5.518], [8.97, 0.796, 12.302], [10.351, 3.982, 13.466], [10.158, 7.46, 10.139], [0.556, 6.672, 5.66], [9.337, 0.448, 9.769], [3.91, 5.801, 15.295], [10.387, 0.167, 5.785], [2.803, 8.039, 6.164], [2.924, 4.26, 7.156], [8.195, 0.815, 10.849], [10.269, 0.291, 7.396], [3.458, 4.847, 18.035], [8.652, 1.063, 19.854], [6.262, 4.645, 20.813], [1.07, 1.686, 13.668], [1.987, 6.391, 21.789], [2.823, 6.42, 19.989], [8.337, 1.33, 16.062], [3.167, 5.51, 12.049], [6.864, 5.898, 12.419], [10.494, 4.796, 15.288], [3.404, 1.669, 12.482], [8.717, 8.324, 19.854], [9.672, 1.143, 21.567], [5.196, 2.886, 19.394], [6.634, 9.865, 15.249], [6.26, 1.144, 20.82], [8.458, 2.892, 21.914], [3.317, 8.143, 21.751], [7.15, 6.397, 20.194], [5.869, 7.776, 16.35], [7.155, 2.337, 14.173], [1.987, 9.888, 21.793], [4.188, 8.088, 19.941], [7.151, 2.894, 20.195], [9.125, 1.185, 17.854], [8.456, 6.387, 21.91], [5.25, 6.396, 19.223], [1.374, 4.93, 11.53], [10.119, 6.221, 17.169], [1.195, 8.486, 16.119], [9.674, 4.643, 21.554], [10.45, 10.072, 17.826], [6.939, 2.983, 16.113], [3.313, 1.141, 21.74], [0.236, 2.885, 20.851], [8.584, 4.401, 15.763], [7.15, 9.895, 20.198], [8.528, 4.684, 19.909], [1.049, 4.542, 19.117], [8.456, 9.889, 21.92], [0.235, 6.39, 20.854], [0.234, 9.889, 20.862], [6.26, 8.145, 20.821], [0.947, 4.638, 22.627], [4.266, 4.61, 19.976], [4.211, 1.208, 19.913], [7.898, 6.258, 16.308], [7.918, 0.56, 14.177], [4.692, 6.192, 17.082], [3.166, 1.557, 15.17], [9.672, 8.143, 21.563], [1.548, 6.082, 18.097], [3.315, 4.645, 21.739], [3.336, 7.695, 17.89], [3.1, 1.682, 17.847], [0.879, 7.905, 18.732], [10.576, 6.565, 14.527], [4.232, 8.74, 14.242], [1.927, 9.362, 17.75], [2.787, 9.853, 19.79], [0.947, 1.143, 22.636], [5.914, 9.704, 17.081], [6.333, 5.056, 16.833], [5.068, 3.397, 15.366], [8.91, 8.156, 15.955], [1.986, 2.89, 21.787], [0.946, 8.137, 22.634], [5.231, 9.861, 19.153], [9.493, 8.186, 17.948], [0.294, 2.267, 17.762], [7.606, 2.644, 18.141], [2.791, 2.855, 19.937], [7.651, 9.901, 18.102], [5.024, 4.952, 13.074], [5.993, 8.303, 14.28], [7.742, 6.915, 18.191], [1.504, 4.392, 16.556], [5.699, 7.535, 12.448], [1.739, 3.219, 18.088], [2.901, 3.823, 13.823], [10.472, 8.39, 14.786], [3.75, 10.023, 16.774], [0.347, 0.156, 12.894], [7.148, 6.592, 14.322]]}, "run_times": ["melt and quench of 2 cells with the learned potential PET-MAD, 64 runs (156 atoms): 2,020 to 5,730 s each on 4 vCPUs (AMD EPYC, Intel Xeon).", "r²SCAN relaxation, 128 runs (156 atoms): 102 to 724 s each on 16 vCPUs (AMD EPYC, Intel Xeon).", "HSE06 single point, 4 runs (156 atoms): 364 to 575 s each on 16 vCPUs (AMD EPYC)."]}